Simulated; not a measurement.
{"formula": "C17H15CdNO6", "space_group": "C2/c", "property": "band gap", "method": {"name": "HSE06, without phonons or spin–orbit coupling, but for the values that name the coupling", "program": "dft", "known_error": "In our tests on crystals other than halides to which it gave 4 to 6 eV, HSE06 missed 14 measured band gaps by 0.4 eV on average, nearly always too narrow, and 28 edges of absorption by as much, either way."}, "notes": ["Coordinates of k are in the reciprocal axes of the conventional cell."], "values": {"band_gap_eV": 4.27, "gap_type": "indirect", "valence_top_at": "zone-boundary point k = (0, 1, 0)", "conduction_bottom_at": "zone-boundary point k = (0, 0, 0.5)", "least_direct_gap_eV": 4.31, "least_direct_gap_at": "zone-boundary point k = (0, 1, 0)", "band_gap_with_spin_orbit_eV": 4.27}, "structure": {"cell": {"a": 10.053, "b": 20.693, "c": 7.569, "beta": 107.81}, "sites": [["N", "4e", 0, 0.2457, 0.25], ["H", "4e", 0, 0.8518, 0.25], ["H", "8f", 0.0226, 0.256, 0.5958], ["H", "8f", 0.0243, 0.453, 0.5953], ["H", "8f", 0.1355, 0.4135, 0.9135], ["H", "8f", 0.1364, 0.2963, 0.9134], ["H", "8f", 0.2048, 0.0295, 0.2151], ["H", "8f", 0.2142, 0.2413, 0.3188], ["H", "8f", 0.2253, 0.1223, 0.3326], ["Cd", "4e", 0, 0.3556, 0.25], ["C", "4e", 0, 0.0396, 0.25], ["C", "4e", 0, 0.1105, 0.25], ["C", "4e", 0, 0.9041, 0.25], ["C", "8f", 0.0213, 0.4118, 0.8545], ["C", "8f", 0.0222, 0.2976, 0.8542], ["C", "8f", 0.1146, 0.0051, 0.2326], ["C", "8f", 0.1157, 0.0621, 0.7342], ["C", "8f", 0.12, 0.2124, 0.2893], ["C", "8f", 0.1244, 0.1458, 0.2925], ["C", "8f", 0.2428, 0.0969, 0.7223], ["O", "8f", 0.0298, 0.3545, 0.5799], ["O", "8f", 0.1619, 0.4363, 0.3128], ["O", "8f", 0.2464, 0.3433, 0.2469]], "relaxed_in": "r²SCAN+rVV10", "starting_structure": "a measured one from the Crystallography Open Database"}, "ground_state": {"method": "r²SCAN+rVV10", "program": "dft", "energy_above_hull_meV_per_atom": 193, "band_gap_eV": 3.35, "magnetic_order": "none"}, "notes_on_the_results": {"notes": ["Spin–orbit coupling doesn't change the gap in r²SCAN on this structure, and so is taken not to change HSE06's."]}, "run_times": {"this_property": ["HSE06 single point with band energies (80 atoms, 9 k-points, bands at 6 k-points): 35 s on 32 vCPUs (AMD EPYC).", "r²SCAN single point, 2 runs (80 atoms): 12 s (20 k-points) and 19 s (60 k-points) on 16 vCPUs (AMD EPYC).", "r²SCAN single point with band energies, 3 runs (80 atoms, 20 k-points): from 23 s (bands at 34 k-points) to 34 s (bands at 46 k-points) on 16 vCPUs (AMD EPYC), summing to 82 s.", "r²SCAN+SOC single point with band energies (80 atoms, 20 k-points, with a search for the band edges over many further k-points): 44 s on 16 vCPUs (AMD EPYC).", "Together these used 61 vCPU-minutes.", "Of these, the runs added for a study of the band edges with spin–orbit coupling (methods run: r²SCAN, r²SCAN+SOC) used 42 vCPU-minutes.", "A calculation may also rest on runs that weren't added for it."]}}